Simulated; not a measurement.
{"formula": "Li3AlMo2O6(AsO4)2", "space_group": "P-1", "property": "band gap under pressure", "method": {"name": "r²SCAN, from cells of slightly less and more volume with the shape and atoms relaxed, at 0 K", "program": "dft", "known_error": "In our tests of r²SCAN on nine mostly stiff crystals without moments, the gap's dE/d ln V was on average 1.0 eV from the measured one and its dE/dP 7 meV per GPa, though a soft crystal's error per GPa can be many times that."}, "notes": ["The remaining notes are on the crystal's structure and ground state.", "In a wide-gap oxide of Ti, V, Nb, Ta, Mo or W, the gap in r²SCAN is typically 0 to 15% below the measured edge of absorption, by our tests."], "caution": "Some of these results are doubtful; see the notes after them.", "structure": {"cell": {"a": 5.182, "b": 5.42, "c": 9.443, "alpha": 96.63, "beta": 101.77, "gamma": 106.2}, "sites": [["Li", "1a", 0, 0, 0], ["Li", "2i", 0.1856, 0.8851, 0.319], ["Al", "1h", 0.5, 0.5, 0.5], ["Mo", "2i", 0.4973, 0.3372, 0.8536], ["As", "2i", 0.1531, 0.7269, 0.677], ["O", "2i", 0.128, 0.3043, 0.4579], ["O", "2i", 0.133, 0.4779, 0.7684], ["O", "2i", 0.1596, 0.0033, 0.7911], ["O", "2i", 0.2788, 0.8337, 0.0927], ["O", "2i", 0.3241, 0.337, 0.038], ["O", "2i", 0.4349, 0.7922, 0.6068], ["O", "2i", 0.4449, 0.638, 0.3245]], "relaxed_in": "r²SCAN", "starting_structure": "a measured one from the Crystallography Open Database"}, "values": {"gap_slope_with_pressure_meV_per_GPa": 11.7, "gap_slope_with_log_volume_eV": -0.93, "least_direct_gap_slope_with_log_volume_eV": -0.93, "hydrostatic_bulk_modulus_GPa": 79.7}, "ground_state": {"method": "r²SCAN", "program": "dft", "energy_above_hull_meV_per_atom": 2, "band_gap_eV": 3.36, "magnetic_order": "none"}, "notes_on_the_results": {"notes": ["With 2% less and more volume (steps of 0.02 in ln V), and the shape and atoms relaxed, the pressure changes by +1.68 and −1.51 GPa, which is a bulk modulus of 79.7 GPa. Each 1% of volume changes a by 0.39%, b by 0.20% and c by 0.39%, and the angles too.", "The r²SCAN gap changes by +20 meV when squeezed and by −17 meV when stretched, so dE/d ln V is −0.93 eV and dE/dP is 11.7 meV per GPa.", "The gap stays direct, so the least direct gap has nearly the same slope.", "A slope of under 1 eV in the volume is within the method's error, so even its sign is unsure."]}, "run_times": {"this_property": ["r²SCAN relaxation in a fixed cell, 9 runs (22 atoms, 168 k-points): from 31 s (5 steps) to 65 s (9 steps) on 16 vCPUs (AMD EPYC), summing to 6.8 min.", "r²SCAN single point with band energies, 3 runs (22 atoms, 40 k-points, bands at 96 k-points): 9 to 15 s each on 16 vCPUs (AMD EPYC), summing to 35 s.", "Together these used 2.0 vCPU-hours."]}}